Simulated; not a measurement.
{"material": "amorphous SiO₂/largely crystalline HfO₂ with an oxide layer of 75% Dy and 25% Sc", "family": "dipole layers between amorphous silica and largely crystalline hafnia", "design": {"dopant": "Sc", "codopant": "Dy", "share": 75}, "added_cations_1e14_per_cm2": {"Dy": 5.44, "Sc": 1.81}, "method": "Learned potentials made this structure. NEP89 quenched the two films, and PET-MAD relaxed them, and then, with every mass set to 25 u, melted the middle of the stack at 5000 K, held it at 3200 K for 4.5 ps, cooled it to 1400 K in 9 ps and then to 100 K, and relaxed it. r²SCAN in our DFT code at 500 eV (PAW, Γ point, dipole correction) then relaxed it for up to 12 steps, towards 0.12 eV/Å. Atoms tagged 0 stayed where the potentials put them, and those tagged 2 moved as one body. The undoped stacks' and crystalline oxides' values were calculated beforehand in our DFT code, with the same PAW files. A threshold shift is the vacuum step of a blank, which is the same stack with a layer of HfO₂, less this stack's. The learned potential is poor for open 4f shells, so it melted Y in place of Dy, and only the DFT relaxation tells the two apart. There Dy is trivalent, with its 4f electrons held in the core, so their levels are left out of the gap.", "check_against_measurements": "This method missed its check: for six elements, differences between mean shifts were 0.32 V off, where 0.25 was allowed and predicting no change gives 0.44. That supports a large change's direction, and not its size. The other quantities are unchecked. Measured with Dy alone, in other stacks: about −0.25 V from a 1 nm cap, of which an unknown share reached the interface (Van Elshocht et al., Journal of Vacuum Science and Technology B 27, 209, 2009). Measured with Sc alone, in other stacks: −0.05 V for a whole film of its oxide, with fixed charge taken out (Adachi et al., ECS Transactions 11(4), 157, 2007).", "limits": "There is no silicon channel, gate metal or fixed charge, and the layer was put at the interface by hand. The potentials have no explicit long-range electrostatics. PET-MAD's energies favour large dipoles more than r²SCAN's do, so it probably exaggerates differences between layers. The slab's free faces can set its gap. The melt's height is fixed by an assumed volume for each oxide, which the added thickness mostly repeats.", "note": "This is one small glass. Its step scatters from glass to glass by 0.6 to 1.2 V, depending on the layer, so only the mean of many is a prediction. A state's shares are as our DFT code divides it among the atoms, and another division would give other shares.", "caution": "Some of these results are doubtful; see the notes after them.", "zero_of_the_shifts": "The blank only adds HfO₂ to HfO₂, which should shift nothing, yet its vacuum step lies 0.26 ± 0.05 V from that of the stack with no layer, for an unknown cause. So the zero of these shifts is unsure by about that much, and those from the blank were mostly more negative than the measured ones.", "threshold_shift_of_all_cells_V": {"mean": -0.432, "standard_error": 0.078, "cells": 127, "mean_from_the_stack_with_no_layer": -0.169}, "r2SCAN": {"vacuum_step_hafnia_less_silica_eV": -0.25, "slab_gap_eV": 3.401, "highest_filled_state_shares": {"Si": 0.0, "O": 0.94, "Hf": 0.06, "Dy": 0.0, "Sc": 0.0}, "lowest_empty_state_shares": {"Si": 0.08, "O": 0.49, "Hf": 0.04, "Dy": 0.08, "Sc": 0.31}, "threshold_shift_V": -1.832, "largest_force_left_eV_per_angstrom": 0.107, "dopants": {"Dy": {"effective_coordination_number": 5.18, "oxygen_bond_angstrom": 2.262, "share_of_its_oxygens_on_Si": 0.64, "share_of_its_oxygens_on_Hf": 0.36}, "Sc": {"effective_coordination_number": 4.66, "oxygen_bond_angstrom": 2.066, "share_of_its_oxygens_on_Si": 0.4, "share_of_its_oxygens_on_Hf": 0.3}}, "Si_O_Si_bridges": 41, "oxygens_on_one_Si": 14, "O_O_bonds": 0}, "structure_from_the_learned_potentials": {"cell_angstrom": [10.5, 10.5, 29.0], "elements": "Si Si Si O O Si O Si O O O O O Si O Si O Si O O O Si O O Si O O O O O Si Si Si O Si Si O Si O O O O Si O Si O O O O O Si Si O O O Si Si O O O Si O O Si O O O O O O O O Hf O O O Hf O O O O O O O O O O O Hf Hf O O O O Hf O Hf Hf Hf Hf Hf O O O O Hf O Hf O Hf Hf O O O O Hf O O Hf O Hf Hf Hf O O Hf Hf O Hf Hf O O O O Hf O O O O O O O O O Dy Dy O Sc Dy Dy Dy O O Dy O Sc O O O O O O O O", "tags": "10000010011110101010001000001111110011000001101000111111111011110110100012221221221222211111122111212121121212221121112221122111221221211122122111111111111111111111", "positions_angstrom": [[5.869, 9.443, 16.544], [4.351, 6.326, 8.765], [2.448, 8.462, 7.916], [2.838, 4.144, 6.076], [7.627, 9.33, 5.218], [5.653, 1.527, 7.665], [5.211, 0.67, 8.958], [7.677, 0.293, 5.912], [6.146, 0.677, 6.346], [8.619, 2.278, 14.501], [0.115, 8.693, 12.398], [3.998, 6.234, 10.359], [3.035, 10.002, 13.321], [7.079, 5.138, 6.018], [9.826, 2.197, 11.88], [1.261, 4.443, 6.326], [1.768, 3.637, 10.488], [0.442, 7.311, 6.266], [3.876, 9.485, 10.725], [1.574, 8.473, 6.532], [0.241, 3.421, 5.524], [9.214, 2.897, 5.841], [6.141, 5.639, 11.775], [8.537, 1.519, 5.182], [8.112, 7.9, 5.848], [5.745, 7.101, 8.606], [7.882, 7.853, 7.469], [10.353, 6.924, 7.717], [9.708, 3.911, 9.881], [8.786, 9.97, 14.327], [0.218, 7.366, 9.246], [8.725, 1.158, 11.122], [7.629, 6.12, 11.487], [0.653, 6.009, 10.025], [7.291, 6.694, 8.458], [4.309, 4.074, 6.754], [8.464, 10.128, 11.618], [9.312, 8.672, 11.533], [3.362, 9.729, 8.264], [4.557, 2.524, 7.066], [8.149, 4.062, 5.456], [8.451, 0.153, 7.33], [8.473, 1.536, 8.199], [9.562, 8.218, 10.008], [3.83, 0.102, 9.554], [7.405, 5.312, 7.61], [1.454, 8.386, 9.188], [3.285, 7.091, 7.83], [7.002, 2.208, 8.268], [9.685, 7.836, 5.414], [4.207, 9.437, 12.3], [8.945, 3.457, 11.213], [7.892, 6.278, 9.904], [3.83, 5.369, 13.041], [7.638, 2.444, 11.093], [9.243, 0.842, 15.084], [3.033, 2.754, 11.099], [9.156, 1.039, 9.578], [0.359, 0.762, 15.072], [4.376, 4.826, 8.189], [4.536, 5.27, 11.578], [8.128, 7.573, 12.122], [4.344, 3.743, 11.004], [0.722, 4.45, 9.543], [0.984, 4.418, 7.945], [3.065, 1.415, 10.148], [5.449, 0.033, 12.543], [9.368, 2.627, 7.439], [0.002, 8.18, 20.19], [7.318, 6.586, 5.284], [1.026, 5.926, 5.688], [5.529, 4.662, 5.828], [1.254, 9.906, 19.67], [3.799, 6.442, 21.996], [6.286, 1.196, 23.755], [3.799, 9.941, 21.998], [6.546, 2.96, 19.652], [6.329, 6.442, 21.798], [1.082, 6.438, 21.819], [5.149, 4.534, 20.011], [6.286, 4.693, 23.752], [3.487, 1.188, 23.816], [5.205, 1.234, 20.133], [8.726, 8.19, 23.818], [1.041, 4.688, 23.775], [6.286, 8.198, 23.748], [9.056, 2.935, 22.004], [10.484, 2.993, 18.217], [6.661, 9.82, 19.775], [3.82, 8.106, 18.441], [5.11, 8.31, 20.071], [10.439, 4.71, 20.215], [5.127, 6.427, 18.275], [6.328, 9.949, 21.794], [2.338, 6.439, 23.399], [0.075, 10.208, 18.121], [1.16, 6.542, 19.647], [9.168, 4.639, 18.637], [10.174, 1.187, 22.299], [9.384, 1.253, 18.382], [7.579, 9.94, 23.383], [2.433, 4.781, 19.706], [1.083, 9.94, 21.818], [7.26, 8.645, 16.594], [7.671, 4.64, 15.608], [2.338, 2.938, 23.398], [7.807, 6.063, 17.981], [10.171, 4.687, 22.301], [7.642, 8.177, 19.701], [7.579, 6.44, 23.385], [2.338, 9.939, 23.399], [9.055, 9.938, 22.002], [2.434, 8.163, 19.891], [7.761, 1.004, 19.591], [6.331, 2.938, 21.796], [1.398, 2.974, 19.696], [8.476, 0.946, 16.553], [7.944, 3.062, 18.084], [7.579, 2.936, 23.385], [3.486, 8.189, 23.815], [4.917, 4.692, 22.279], [3.858, 4.749, 18.22], [6.617, 6.446, 19.652], [1.083, 2.933, 21.816], [3.802, 2.94, 22.0], [7.813, 6.691, 16.075], [3.904, 1.236, 18.575], [2.809, 2.882, 18.07], [4.916, 8.193, 22.277], [4.918, 1.191, 22.279], [9.626, 6.508, 15.299], [1.042, 8.19, 23.776], [8.725, 4.686, 23.816], [0.045, 6.015, 17.959], [10.172, 8.189, 22.301], [7.712, 4.682, 20.073], [2.471, 1.22, 19.977], [10.46, 1.245, 20.2], [1.042, 1.191, 23.776], [8.728, 1.186, 23.817], [3.713, 5.132, 16.094], [9.056, 6.439, 22.006], [3.485, 4.691, 23.814], [5.772, 10.422, 15.23], [6.91, 9.087, 13.692], [6.841, 2.668, 16.117], [4.578, 8.44, 16.458], [4.392, 1.049, 13.885], [4.215, 6.975, 14.779], [1.006, 9.363, 14.217], [9.432, 4.343, 14.401], [2.95, 9.988, 18.179], [3.011, 2.346, 12.688], [3.033, 3.852, 14.489], [4.804, 8.081, 12.877], [1.087, 6.206, 16.175], [1.996, 7.607, 15.093], [5.632, 10.252, 17.962], [4.82, 2.579, 14.964], [0.991, 4.493, 15.04], [8.619, 4.852, 12.083], [6.486, 7.11, 14.639], [2.535, 6.584, 17.915], [5.344, 2.856, 17.956]]}, "structure_after_r2SCAN": {"cell_angstrom": [10.5, 10.5, 29.0], "elements": "Si Si Si O O Si O Si O O O O O Si O Si O Si O O O Si O O Si O O O O O Si Si Si O Si Si O Si O O O O Si O Si O O O O O Si Si O O O Si Si O O O Si O O Si O O O O O O O O Hf O O O Hf O O O O O O O O O O O Hf Hf O O O O Hf O Hf Hf Hf Hf Hf O O O O Hf O Hf O Hf Hf O O O O Hf O O Hf O Hf Hf Hf O O Hf Hf O Hf Hf O O O O Hf O O O O O O O O O Dy Dy O Sc Dy Dy Dy O O Dy O Sc O O O O O O O O", "tags": "10000010011110101010001000001111110011000001101000111111111011110110100012221221221222211111122111212121121212221121112221122111221221211122122111111111111111111111", "positions_angstrom": [[5.761, 9.743, 16.399], [4.351, 6.326, 8.765], [2.448, 8.462, 7.916], [2.838, 4.144, 6.076], [7.627, 9.33, 5.218], [5.653, 1.527, 7.665], [5.206, 0.664, 8.946], [7.677, 0.293, 5.912], [6.146, 0.677, 6.346], [8.532, 2.59, 14.378], [0.026, 8.8, 12.368], [3.969, 6.282, 10.343], [2.975, 10.194, 13.275], [7.079, 5.138, 6.018], [9.792, 2.173, 11.854], [1.261, 4.443, 6.326], [1.747, 3.7, 10.462], [0.442, 7.311, 6.266], [3.756, 9.558, 10.704], [1.574, 8.473, 6.532], [0.241, 3.421, 5.524], [9.214, 2.897, 5.841], [6.112, 5.679, 11.758], [8.537, 1.519, 5.182], [8.112, 7.9, 5.848], [5.745, 7.101, 8.606], [7.882, 7.853, 7.469], [10.353, 6.924, 7.717], [9.68, 3.908, 9.886], [8.654, 10.313, 14.161], [0.198, 7.388, 9.243], [8.681, 1.157, 11.099], [7.602, 6.142, 11.467], [0.594, 6.029, 10.029], [7.291, 6.694, 8.458], [4.309, 4.074, 6.754], [8.336, 10.123, 11.528], [9.24, 8.704, 11.488], [3.362, 9.729, 8.264], [4.557, 2.524, 7.066], [8.149, 4.062, 5.456], [8.451, 0.153, 7.33], [8.473, 1.536, 8.199], [9.528, 8.247, 9.968], [3.796, 0.154, 9.53], [7.405, 5.312, 7.61], [1.445, 8.39, 9.18], [3.285, 7.091, 7.83], [7.002, 2.208, 8.268], [9.685, 7.836, 5.414], [4.129, 9.587, 12.265], [8.909, 3.45, 11.219], [7.893, 6.273, 9.891], [3.764, 5.49, 12.998], [7.603, 2.446, 11.064], [9.131, 1.148, 14.959], [3.011, 2.835, 11.063], [9.155, 1.039, 9.566], [0.245, 1.028, 14.997], [4.376, 4.826, 8.189], [4.504, 5.334, 11.569], [8.088, 7.598, 12.086], [4.334, 3.809, 10.985], [0.675, 4.476, 9.534], [0.984, 4.418, 7.945], [3.074, 1.508, 10.092], [5.373, 0.18, 12.427], [9.368, 2.627, 7.439], [-0.151, 8.522, 20.022], [7.318, 6.586, 5.284], [1.026, 5.926, 5.688], [5.529, 4.662, 5.828], [1.109, 10.234, 19.519], [3.636, 6.788, 21.841], [6.123, 1.541, 23.6], [3.636, 10.287, 21.842], [6.394, 3.287, 19.518], [6.165, 6.788, 21.643], [0.918, 6.784, 21.664], [4.991, 4.87, 19.864], [6.122, 5.039, 23.597], [3.323, 1.534, 23.66], [5.042, 1.567, 19.974], [8.563, 8.536, 23.663], [0.877, 5.034, 23.62], [6.123, 8.544, 23.593], [8.892, 3.281, 21.848], [10.328, 3.328, 18.055], [6.499, 10.164, 19.634], [3.668, 8.425, 18.292], [4.951, 8.662, 19.91], [10.276, 5.049, 20.054], [4.972, 6.757, 18.137], [6.165, 10.295, 21.639], [2.174, 6.785, 23.243], [-0.071, 10.545, 17.979], [0.992, 6.878, 19.497], [9.001, 4.966, 18.49], [10.01, 1.532, 22.143], [9.235, 1.586, 18.257], [7.416, 10.286, 23.228], [2.277, 5.117, 19.577], [0.919, 10.286, 21.662], [7.158, 8.949, 16.356], [7.648, 4.917, 15.584], [2.174, 3.283, 23.243], [7.656, 6.42, 17.866], [10.007, 5.032, 22.146], [7.482, 8.53, 19.545], [7.415, 6.785, 23.23], [2.174, 10.285, 23.244], [8.892, 10.284, 21.846], [2.282, 8.488, 19.73], [7.607, 1.338, 19.46], [6.167, 3.284, 21.64], [1.234, 3.313, 19.544], [8.33, 1.257, 16.414], [7.792, 3.374, 17.964], [7.415, 3.282, 23.229], [3.323, 8.535, 23.66], [4.754, 5.037, 22.124], [3.714, 5.064, 18.121], [6.463, 6.792, 19.514], [0.92, 3.279, 21.661], [3.638, 3.286, 21.844], [7.76, 6.978, 15.961], [3.744, 1.575, 18.42], [2.645, 3.223, 17.919], [4.753, 8.539, 22.122], [4.755, 1.537, 22.123], [9.548, 6.818, 15.129], [0.878, 8.536, 23.62], [8.561, 5.032, 23.661], [-0.123, 6.345, 17.805], [10.008, 8.535, 22.145], [7.553, 5.016, 19.931], [2.316, 1.561, 19.816], [10.308, 1.597, 20.042], [0.879, 1.537, 23.62], [8.565, 1.532, 23.662], [3.618, 5.389, 15.978], [8.893, 6.784, 21.851], [3.322, 5.036, 23.658], [5.683, 10.68, 15.062], [6.827, 9.274, 13.625], [6.735, 2.958, 16.018], [4.471, 8.742, 16.313], [4.352, 1.253, 13.789], [4.115, 7.189, 14.713], [0.93, 9.629, 14.124], [9.376, 4.628, 14.342], [2.822, 10.317, 18.023], [2.934, 2.486, 12.649], [2.918, 4.037, 14.466], [4.729, 8.233, 12.821], [0.993, 6.498, 16.068], [1.922, 7.882, 14.981], [5.531, 10.591, 17.785], [4.695, 2.773, 14.92], [0.906, 4.759, 14.998], [8.583, 4.868, 12.054], [6.4, 7.278, 14.539], [2.39, 6.89, 17.763], [5.197, 3.18, 17.82]]}, "notes_on_the_results": {"known_limit": "Where our DFT code holds a lanthanide's 4f shell in the core, it uses pslibrary's PAW files with an added f projector. That projector was set by agreement with VASP, so a repeat in VASP isn't wholly independent. "}, "run_times": ["melt and quench of 2 cells with the learned potential PET-MAD, 64 runs (164 atoms): 2,870 to 5,125 s each on 4 vCPUs (AMD EPYC).", "r²SCAN relaxation in our DFT code, 128 runs (164 atoms): 122 to 1,159 s each on 16 vCPUs (AMD EPYC, Intel Xeon).", "HSE06 single point in our DFT code, 4 runs (164 atoms): 461 to 818 s each on 16 vCPUs (AMD EPYC, Intel Xeon)."]}